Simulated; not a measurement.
{"formula": "GaO", "space_group": "P4_12_12", "property": "piezoelectric response", "method": {"name": "r²SCAN, from the Berry phases and stresses of strained cells, the Born charges and the vibrations at Γ, at 0 K", "program": "dft", "known_error": "In our tests of r²SCAN on three crystals like wurtzite, d₃₃ was 2 to 20% from the measured one, and a soft crystal's coefficients, or those whose electrons' and atoms' parts largely cancel, can be much further off."}, "notes": ["The coefficients are the independent ones of one domain, in Voigt's notation, with x along a and y in the plane of a and b. e is for a held strain, and d for a free crystal.", "The remaining notes are on the crystal's structure and ground state.", "The crystal lies 61 meV per atom above another structure of this formula, one from our own calculations in space group Pbca.", "The gap in r²SCAN is typically 20 to 30% too narrow, by our tests."], "values": {"largest_longitudinal_e_C_per_m2": 0.0, "largest_longitudinal_d_pC_per_N": 0.0, "largest_shear_d_pC_per_N": 2.4, "size_of_hydrostatic_d_pC_per_N": 0.0, "largest_longitudinal_g_mV_m_per_N": 0.0, "largest_thickness_coupling_k2_percent": 0.0, "largest_shear_thickness_coupling_k2_percent": 0.2, "largest_clamped_film_e31f_C_per_m2": 0.12, "largest_harvesting_figure_GPa": 0.2, "e_C_per_m2": {"e14": -0.11}, "d_pC_per_N": {"d14": -2.4}, "elastic_constants_GPa": {"C11": 113, "C12": 89.2, "C13": 81.2, "C33": 213, "C44": 44.5, "C66": 62.9}}, "structure": {"cell": {"a": 5.351, "c": 8.961}, "sites": [["Ga", "8b", 0.0532, 0.1641, 0.1523], ["O", "8b", 0.0587, 0.7375, 0.4604]], "relaxed_in": "r²SCAN", "starting_structure": "a calculated one from the Alexandria database"}, "ground_state": {"method": "r²SCAN", "program": "dft", "energy_above_hull_meV_per_atom": 61, "magnetic_order": "none"}, "notes_on_the_results": {"notes": ["Its symmetry allows a shear response alone, and no longitudinal one. Of e₁₄, −0.02 comes from the electrons with the atoms held, and −0.09 from the atoms' shifts, to which the vibration at 168 cm⁻¹ (86% Ga and 14% O, by kinetic energy) gives −0.07.", "A plate's most nearly longitudinal thickness vibration has a coupling k² of under 0.1%, however the plate is cut. A shear thickness vibration's k² is up to 0.2%, with the normal along (x, y, z) = (0.58, 0.58, 0.58). Its motion is along (x, y, z) = (0.71, −0.71, 0.00), with an e of 0.05 C/m² in size and a stiffness at zero field of 22.7 GPa. The static permittivity along that normal is 6.9.", "In a film that its substrate holds in the plane, the transverse coefficient e₃₁,f, which is the charge on its faces for a stretch in the plane, is up to 0.12 C/m² in size, with the film's normal along (x, y, z) = (0.44, 0.88, 0.20). With that normal, e₃₁,f is +0.12 C/m² for a stretch along (x, y, z) = (0.60, −0.45, 0.66), against −0.08 for one across that. Of the +0.12, +0.02 comes from the electrons with the atoms held, and +0.10 from the atoms' shifts, to which the vibration at 168 cm⁻¹ (86% Ga and 14% O, by kinetic energy) gives +0.08. The harvesting figure e₃₁,f²/ε is up to 0.2 GPa, with the normal along (x, y, z) = (0.44, 0.88, 0.20), where the film's relative permittivity is 6.8.", "The largest shear coefficient of any cut is 2.4 pC/N in size, with the field along any direction normal to c, and the shear in the plane normal to the field. The crystal isn't polar, so an equal pressure on all sides gives no polarisation."]}, "run_times": {"this_property": ["r²SCAN DFPT Γ-point phonons, permittivity and Born charges with their ground state (16 atoms, 36 k-points, further k-points of its own for the field's response): 52 s on 16 vCPUs (AMD EPYC).", "r²SCAN single point with Berry-phase polarisation, 5 runs (16 atoms, 75 k-points): 37 to 63 s each on 4 vCPUs (AMD EPYC), summing to 4.4 min.", "Together these used 31 vCPU-minutes."]}}